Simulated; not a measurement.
{"formula": "SrCu2(BO3)2", "space_group": "I-42m", "property": "dielectric response", "method": {"name": "r²SCAN finite displacements for the vibrations and the Born charges, by forces and Berry phases, and HSE06 perturbation theory for the electronic permittivity, at 0 K, in its magnetic order and averaged over that order's domains", "program": "dft", "known_error": "In our tests of this method on magnetic insulators in which HSE06 gave a value, most of them with a U, the electronic permittivity was typically 5% from the measured one (12 crystals, whose mean errors reached 10%), and the static one typically 7% (15, many measured at room temperature, whose mean errors reached 21%)."}, "notes": ["Perturbation theory here doesn't take r²SCAN with spin, so the electronic permittivity is HSE06's, on the same structure.", "The indices and the reflectance, at normal incidence, hold well below the gap and above the vibrations, and the polarisability is by Clausius and Mossotti's relation. A single permittivity is a mean over directions, and the single index and the reflectance follow from the mean electronic permittivity. The principal indices are listed lowest first, and the birefringence is their spread.", "Tensors have x along a and y in the plane of a and b, and a Born tensor is that of the atom at its site's listed position, with a row for each direction of the field. An element's sites are numbered in the structure's order.", "The listed frequencies are harmonic, at Γ and transverse, with each degenerate set given once. Stability away from Γ wasn't calculated.", "The static permittivity is for a cell that keeps its shape, so it leaves out any part from a piezoelectric strain.", "The remaining notes are on the crystal's structure and ground state.", "A non-collinear magnetic order, of which none was calculated, may be lower.", "r²SCAN can choose the wrong magnetic order, or give one to a crystal that really has none."], "caution": "Some of these results are doubtful; see the notes after them.", "values": {"static_permittivity": 6.67, "electronic_permittivity": 3.02, "ionic_permittivity": 3.64, "refractive_index": 1.74, "principal_refractive_indices": [1.576, 1.814, 1.814], "birefringence": 0.238, "reflectance_below_the_gap": 0.073, "electronic_polarisability_Å3_per_formula_unit": 13.0, "static_permittivity_tensor": [[6.9, 0, 0], [0, 6.9, 0], [0, 0, 6.19]], "electronic_permittivity_tensor": [[3.29, 0, 0], [0, 3.29, 0], [0, 0, 2.48]], "born_charges_e": [{"site": "Sr", "mean": 2.69, "tensor": [[2.67, 0, 0], [0, 2.76, 0], [0, 0, 2.63]]}, {"site": "Cu", "mean": 1.65, "tensor": [[2.04, 0.33, 0.09], [0.33, 2.04, 0.09], [0.1, 0.1, 0.86]]}, {"site": "B", "mean": 2.01, "tensor": [[2.66, 0.99, -0.33], [0.99, 2.66, -0.33], [-0.26, -0.26, 0.7]]}, {"site": "O1", "mean": -1.68, "tensor": [[-2.09, -0.83, 0.15], [-0.83, -2.09, 0.15], [0.1, 0.1, -0.86]]}, {"site": "O2", "mean": -1.66, "tensor": [[-2.11, -0.06, -0.14], [0.14, -1.86, -0.07], [-0.1, -0.05, -1.01]]}], "infrared_active_frequencies_cm-1": [80, 90, 108, 115, 137, 145, 159, 208, 212, 227, 310, 313, 418, 438, 439, 659, 676, 678, 686, 708, 937, 958, 1240, 1332, 1380], "permittivity_that_each_adds": [0.0, 0.54, 0.0, 0.0, 0.96, 0.02, 0.03, 0.59, 0.0, 0.0, 0.4, 0.0, 0.52, 0.01, 0.0, 0.06, 0.04, 0.07, 0.0, 0.0, 0.0, 0.0, 0.11, 0.25, 0.0], "other_optical_frequencies_cm-1": [41, 111, 117, 164, 192, 196, 231, 265, 278, 296, 317, 375, 450, 474, 605, 660, 678, 693, 958, 1203, 1238, 1353], "highest_polar_longitudinal_frequency_cm-1": 1424}, "structure": {"cell": {"a": 8.999, "c": 6.682}, "sites": [["Sr", "4c", 0, 0.5, 0], ["Cu", "8i", 0.1148, 0.1148, 0.2233], ["B", "8i", 0.2042, 0.2042, 0.7581], ["O", "8i", 0.0982, 0.0982, 0.787], ["O", "16j", 0.1462, 0.328, 0.2447]], "relaxed_in": "r²SCAN", "starting_structure": "a measured one from the Crystallography Open Database"}, "ground_state": {"method": "r²SCAN", "program": "dft", "energy_above_hull_meV_per_atom": 35, "magnetic_order": "antiferromagnetic"}, "notes_on_the_results": {"notes": ["Of the 3.64 that the ions add to the mean permittivity, 0.96 comes from the vibration at 137 cm⁻¹ (kinetic energy 67% Sr, 17% Cu and 14% O), 0.59 from that at 208 cm⁻¹ (52% O, 28% Cu and 13% B) and 0.54 from that at 90 cm⁻¹ (45% Sr, 40% O and 15% Cu). The polar vibrations' mean frequency, weighted by what each adds and taken over inverse squares, is 159 cm⁻¹.", "The lowest optical vibration's kinetic energy is 71% Cu and 28% O, and the highest one's 72% B and 28% O.", "Where the gap without exact exchange is narrow or closed, as it is here, HSE06's electronic permittivity can be far off.", "For comparison, the crystal was relaxed again and calculated wholly in PBEsol, with a U of 7 eV on Cu. Its volume there is 0.3% smaller. That gives a mean electronic permittivity of 3.61 and a static one of 7.82, with the lowest vibration at 71 cm⁻¹. That relaxation, and any run in PBEsol with phonons or Berry phases, count in this record's times, but not in its values.", "The remaining notes are on the crystal's structure and ground state.", "Without a U, the gap in r²SCAN of a compound with moments on an open d shell can be several times too narrow."]}, "run_times": {"this_property": ["r²SCAN finite-difference Γ-point phonons with their ground state (22 atoms, 72 k-points, spin-polarised): 52 min on 16 vCPUs (AMD EPYC).", "r²SCAN single point with Berry-phase polarisation, 35 runs (22 atoms, 5×5×5 k-mesh, spin-polarised): 1.8 to 3.8 min each on 16 vCPUs (AMD EPYC), summing to 87 min.", "HSE06 single point (22 atoms, 3×3×3 k-mesh, spin-polarised): 68 s on 16 vCPUs (AMD EPYC).", "HSE06 DFPT permittivity and Born charges with their ground state (22 atoms, 3×3×3 k-mesh, spin-polarised): 16 min on 32 vCPUs (AMD EPYC).", "PBEsol+U single point, 4 runs (22 atoms, spin-polarised): from 14 s (3×3×3 k-mesh, light settings) to 38 s (32 k-points) on 4 vCPUs (AMD EPYC), summing to 95 s.", "PBEsol+U single point (22 atoms, 192 k-points, spin-polarised): 37 s on 16 vCPUs (AMD EPYC).", "PBEsol+U search for the lowest filling of the orbitals, 2 runs (22 atoms, 16 k-points, spin-polarised, light settings): 16 to 26 s each on 4 vCPUs (AMD EPYC).", "PBEsol+U relaxation (22 atoms, 32 k-points, spin-polarised, 7 steps): 26 s on 16 vCPUs (AMD EPYC).", "PBEsol+U single point with band energies, 2 runs (22 atoms, 192 k-points, spin-polarised): 38 s (bands at 78 k-points) and 49 s (bands at 61 k-points) on 16 vCPUs (AMD EPYC).", "PBEsol+U DFPT Γ-point phonons, permittivity and Born charges with their ground state (22 atoms, 72 k-points, 192-point k-mesh for the field's response in a reduced basis, spin-polarised): 46 min on 16 vCPUs (AMD EPYC).", "Together these used 59 vCPU-hours."]}}